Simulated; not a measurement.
{"formula": "Sc2Pd9Cu", "space_group": "P4/mmm", "property": "relaxed structure and formation energy", "method": {"name": "r²SCAN", "program": "dft", "known_error": "On alloys and other crystals with few anions or none in our tests, it missed measured formation enthalpies by 0.05 eV per atom and volumes by 1.5% on average. Its competing phases and elements may have used any of our builds. Put on one zero, their energies agreed within 0.13 meV per atom in nine of ten, but about one magnetic run in fifty ended in another state."}, "notes": ["A learned potential took the relaxation's first steps, and DFT finished it. No distortion of lower symmetry was looked for, except any that an order of spins or orbitals brings, so the crystal may be unstable against one.", "The hull is built from a list of measured and predicted phases of these elements, in the same method. Most of those were relaxed by a learned potential and then loosely by DFT, which in a few left the potential's cell as it was.", "In our tests the cohesive energies of 22 transition metals missed by 0.4 eV per atom on average, and a compound carries its elements' errors in proportion.", "The states at the Fermi level are averaged over about 0.1 eV.", "A label such as Pd1 counts that element's sites, in the structure's order.", "The formation energy is relative to hcp Sc (ferromagnetic in r²SCAN, unlike the real metal; the moments lower that metal by about 40 meV per Sc atom), fcc Pd (ferromagnetic in r²SCAN, unlike the real metal; the moments lower that metal by about 10 meV per Pd atom) and fcc Cu.", "Our list of phases has no other structure of this formula, so none was compared."], "structure": {"cell": {"a": 3.936, "c": 11.776}, "sites": [["Sc", "2g", 0, 0, 0.3279], ["Pd", "1c", 0.5, 0.5, 0], ["Pd", "2e", 0, 0.5, 0.5], ["Pd", "2h", 0.5, 0.5, 0.3309], ["Pd", "4i", 0, 0.5, 0.1604], ["Cu", "1a", 0, 0, 0]], "relaxed_in": "r²SCAN", "before_relaxation": {"source": "a calculated one from the Alexandria database", "space_group": "P4/mmm", "cell": {"a": 3.974, "c": 11.931}, "sites": [["Sc", "2g", 0, 0, 0.3279], ["Pd", "1c", 0.5, 0.5, 0], ["Pd", "2e", 0, 0.5, 0.5], ["Pd", "2h", 0.5, 0.5, 0.3308], ["Pd", "4i", 0, 0.5, 0.1607], ["Cu", "1a", 0, 0, 0]]}}, "values": {"formation_energy_eV_per_atom": -0.588, "energy_above_hull_meV_per_atom": 26, "cohesive_energy_eV_per_atom": 4.66, "band_gap_eV": 0.0, "states_at_fermi_level_per_eV_per_atom": 0.96, "unenhanced_sommerfeld_coefficient_mJ_per_K2_per_mol_of_atoms": 2.26, "density_g_per_cm3": 10.12, "volume_Å3_per_atom": 15.2, "magnetic_order": "none", "dimensions_of_bonding": 3, "is_polar": false, "nearest_neighbours_Å": {"Pd–Cu": 2.73, "Pd–Pd": 2.73, "Sc–Pd": 2.78}, "neighbours": {"Sc": "12 Pd (4 at 2.78, 4 at 2.79 and 4 at 2.83 Å) [cuboctahedron]", "Pd1": "8 Pd at 2.73 Å and 4 Cu at 2.78 Å [cuboctahedron]", "Pd2": "8 Pd (4 at 2.78 and 4 at 2.80 Å) and 4 Sc at 2.83 Å [cuboctahedron]", "Pd3": "4 Sc at 2.78 Å and 8 Pd (4 at 2.80 and 4 at 2.81 Å) [cuboctahedron]", "Pd4": "8 Pd (2 at 2.73, 4 at 2.78 and 2 at 2.81 Å), 2 Cu at 2.73 Å and 2 Sc at 2.79 Å [cuboctahedron]", "Cu": "12 Pd (8 at 2.73 and 4 at 2.78 Å) [cuboctahedron]"}, "shortest_distances_of_other_pairs_Å": {"Sc–Cu": 3.86, "Sc–Sc": 3.94, "Cu–Cu": 3.94}, "lowest_mixture_of_other_formulas": [{"formula": "ScPd5", "space_group": "Cmmm", "share_of_atoms": 0.5, "formation_energy_eV_per_atom": -0.607, "structure_is_from": "OQMD"}, {"formula": "ScPd3", "space_group": "Pm-3m", "share_of_atoms": 0.333, "formation_energy_eV_per_atom": -0.867, "structure_is_from": "the Materials Project"}, {"formula": "PdCu", "space_group": "Pm-3m", "share_of_atoms": 0.167, "formation_energy_eV_per_atom": -0.124, "structure_is_from": "the Materials Project"}], "energy_above_that_mixture_meV_per_atom": 26}, "notes_on_the_results": {"notes": ["No lower state came from starting with parallel or opposed spins."]}, "run_times": {"relaxation_and_ground_state": ["The learned potential PET-MAD, first guess at the structure, which DFT may not use (12 atoms): 9 s on 4 vCPUs (AMD EPYC).", "r²SCAN single point, 18 runs (12 atoms): from 11 s (243 k-points, light settings) to 45 s (243 k-points, spin-polarised, light settings) on 4 vCPUs, summing to 7.4 min.", "r²SCAN single point, 3 runs (spin-polarised, light settings): from 12 s to 20 s (both of those: 12 atoms, 243 k-points) on 16 vCPUs (AMD EPYC), summing to 47 s.", "r²SCAN relaxation, 2 runs (12 atoms): 11 s (196 k-points, 5 steps) and 13 s (486 k-points, 4 steps) on 16 vCPUs (AMD EPYC).", "r²SCAN single point with band energies (12 atoms, 256 k-points, bands at 126 k-points): 12 s on 16 vCPUs (AMD EPYC).", "Together these used 52 vCPU-minutes."]}}